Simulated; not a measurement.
{"material": "amorphous P₅Te₅₂Se₄₃", "nominal_atomic_percent": {"P": 5.0, "Se": 43.0, "Te": 52.0}, "how_its_cells_were_made": "A learned potential (a NEP) cooled 6 melts of about 100 atoms (starting temperature 1200 K) at 0.7 K/ps, under 0.3 GPa, and another, PET-MAD, annealed them. VASP, in r²SCAN+rVV10 without spin, then relaxed each glass's atoms and volume at 0 K. The melts were cooled under a load, which was chosen to bring six trial glasses near their measured densities. So fast a quench leaves more disorder than a real glass has, and the composition may really crystallise or unmix.", "cell": "Number 4 of 6. One cell's values scatter about the glass's.", "atoms_in_the_cell": {"P": 6, "Se": 43, "Te": 52}, "structure": {"method": "A learned potential's quench, last relaxed in r²SCAN+rVV10 by our DFT code.", "cubic_cell_side_angstrom": 15.034, "positions_angstrom": {"P": [[11.77, 10.6, 2.79], [13.23, 12.48, 0.44], [13.3, 11.03, 5.72], [6.51, 7.63, 3.12], [12.35, 6.07, 11.84], [12.97, 9.66, 8.62]], "Se": [[4.66, 7.77, 4.39], [14.19, 14.32, 10.95], [8.7, 10.46, 6.6], [11.1, 11.91, 1.06], [13.85, 6.93, 10.38], [7.25, 6.02, 8.23], [11.98, 12.28, 4.35], [10.85, 2.35, 1.99], [4.09, 2.97, 0.54], [1.94, 8.42, 13.92], [13.33, 4.58, 13.13], [7.63, 6.86, 11.48], [13.56, 14.75, 0.62], [7.39, 14.04, 12.61], [7.52, 2.35, 13.63], [0.17, 12.36, 5.64], [12.38, 10.21, 10.7], [6.99, 1.06, 0.44], [6.42, 11.98, 13.43], [6.57, 9.34, 1.54], [11.29, 8.06, 8.19], [6.8, 9.35, 7.49], [6.94, 3.09, 10.58], [11.48, 1.18, 13.23], [6.27, 5.74, 1.91], [8.32, 14.4, 3.42], [13.05, 12.31, 13.24], [11.46, 6.95, 0.12], [2.42, 0.17, 5.33], [7.67, 6.42, 5.94], [12.25, 11.59, 7.66], [11.24, 1.66, 9.29], [13.56, 6.45, 6.48], [9.67, 9.81, 3.09], [9.56, 10.76, 12.8], [1.96, 7.67, 6.65], [11.98, 3.03, 6.14], [3.02, 10.21, 1.68], [14.82, 11.33, 1.25], [12.04, 7.97, 13.04], [1.78, 0.83, 8.79], [3.88, 3.84, 4.59], [10.49, 5.33, 11.02]], "Te": [[10.43, 8.73, 5.84], [7.63, 3.44, 8.08], [10.6, 13.13, 12.84], [6.15, 11.59, 4.06], [1.13, 11.78, 7.94], [2.46, 13.34, 13.59], [5.43, 8.75, 14.29], [14.48, 14.86, 8.51], [3.95, 5.37, 12.5], [14.14, 0.36, 3.0], [4.42, 14.47, 9.87], [3.65, 0.66, 12.22], [0.57, 5.1, 0.62], [8.5, 4.08, 5.19], [13.55, 7.69, 3.59], [13.7, 1.66, 12.02], [7.19, 13.9, 10.09], [5.97, 0.3, 6.3], [9.35, 4.18, 14.22], [11.3, 4.16, 8.41], [3.04, 9.86, 7.42], [1.1, 5.33, 12.49], [9.19, 8.13, 0.75], [11.39, 6.06, 3.18], [1.2, 3.15, 10.65], [7.24, 6.5, 14.1], [14.38, 4.92, 8.61], [8.82, 4.07, 1.93], [4.72, 12.74, 0.11], [3.28, 5.58, 1.4], [0.74, 9.73, 12.1], [14.64, 2.76, 6.32], [2.71, 11.53, 11.46], [8.6, 0.37, 7.12], [5.39, 7.97, 11.0], [4.31, 3.24, 10.66], [9.68, 10.06, 10.37], [2.45, 8.0, 2.94], [4.88, 2.15, 3.05], [3.41, 11.84, 3.54], [0.04, 5.21, 4.81], [2.72, 2.43, 6.59], [9.88, 1.15, 4.64], [6.59, 10.33, 9.89], [0.02, 7.91, 0.79], [5.6, 12.61, 6.54], [12.93, 3.68, 2.9], [1.87, 1.96, 14.84], [1.96, 0.8, 2.86], [2.15, 5.8, 8.4], [8.92, 14.4, 0.99], [9.76, 1.52, 11.28]]}}, "density": {"method": "The volume that VASP's r²SCAN+rVV10 gave after the learned potential's quench.", "known_error": "It was about 4% under the measured density in 32 chalcogenide glasses and films.", "g_per_cm3": 4.99}, "thermal_conductivity": {"method": "Calculated by the harmonic theory of Allen and Feldman, in r²SCAN+rVV10 without spin, by our plane-wave PAW DFT code. That relaxed the cell's atoms again at its volume, to 0.003 eV/Å, and found its force constants by perturbation theory, at 300 eV and Γ. They were interpolated to 4×4×4 wavevectors. The long-ranged forces of the Born charges are left out in this cell, where the filled and empty levels at that k-point, which may be a defect's, lie within 0.5 eV, and the levels there are smeared by 0.05 eV. A mode's diffusivity sums its couplings to the others by the heat flux, and we gave that sum's delta function a Gaussian's standard deviation of 0.29 meV, which is four spacings of the lower half of the modes. The modes have Bose–Einstein statistics, and the structure is frozen at every temperature. Anharmonicity, the long free paths of sound waves, any electrons' heat and a film's interfaces are left out.", "known_error": "It usually reads low, and it failed its check on changes. For about 35 chalcogenide glasses and films at room temperature, it gave a median of about 0.75 of the measured value, and 0.6 to 1.15 for eight in ten. Most bulk selenides read about 0.7, as did Ge₂Sb₂Te₅, the best-measured film, while one laboratory's films and two Te-rich glasses mostly read high. It followed the changes among bulk Ge–Ga–Se glasses, but among like tellurides it did worse than assuming none. Other temperatures are unchecked, and many such glasses soften or crystallise below 600 K.", "cautions": ["Some of these results are doubtful; see the notes after them."], "at_300_k_w_per_m_k": 0.137, "along_x_y_and_z_at_300_k_w_per_m_k": [0.125, 0.129, 0.157], "by_temperature_w_per_m_k": {"100 K": 0.13, "150 K": 0.134, "200 K": 0.136, "250 K": 0.137, "300 K": 0.137, "400 K": 0.138, "500 K": 0.138, "600 K": 0.138}, "notes_on_the_results": {"cautions": ["In this cell, some interpolated modes away from Γ are imaginary, and are left out."]}}, "run_times": ["r²SCAN+rVV10 relaxation, perturbation theory and Allen–Feldman sums in our DFT code (101 atoms): 3,078 s on 16 vCPUs (AMD EPYC)."]}